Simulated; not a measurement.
{"material": "YAg on Ge(111)", "family": "metallic compounds on silicon and germanium", "design": {"semiconductor": "Ge", "face": "(111)", "contact": "YAg"}, "name": "YAg on Ge(111)", "semiconductor": "Ge", "semiconductor_face": "(111)", "contact": "YAg", "contact_structure": "relaxed from COD 1509564", "contact_space_group": "Pm-3m", "spin": "none, so any magnetic order is left out", "terminating_element": null, "segregated_element": null, "method": "Periodic cells of alternating semiconductor and contact, each with two interfaces and its own orientation of the contact, which takes the strain. The learned potential PET-MAD chose each cell's endings and arrangement. Our DFT code then relaxed all but the semiconductor's middle in r²SCAN (PAW, 480 eV). A barrier joins r²SCAN's Fermi level to the bulk's HSE06 band edges through the electrostatic potential in that middle, with spin–orbit coupling in the valence edge. It and the interface energy are means of the cell's two interfaces. The interface energy is against the bulk semiconductor and the strained contact, whose strain energy is the learned potential's, at the chemical potentials given, which are in the middle of any range that is left free, and against the pure element for any added atoms. That with no reservoir has each cell at the potentials that favour it least, of those that the two crystals allow. A relaxation has settled once its forces are under 0.12 eV/Å and the next step promises under 0.03 eV, or once they are under 0.35 eV/Å and two steps have gained under 0.03 eV.", "check_against_measurements": {"summary": "This method failed its comparison with measurements on such contacts. Against published barriers of 12 compound contacts on Si and Ge, half of them sputtered nitrides and most with one reading, it was 0.30 eV off (root mean square). The difference between two contacts was 0.36 eV off, which is worse than the 0.26 eV of predicting none, and had the right sign in only 7 of 18 pairs that differ by 0.2 eV or more. Three of the nitrides, including the worst miss, had an amorphous layer at the interface, which the calculation lacks, but it fails without them too. SiGe and interface energies are unchecked. So these values are this method's, and aren't known to be a real contact's.", "properties": {}}, "known_limit": "In the comparison with measurements, six of the seven contacts on Ge whose electron barriers were calculated under 0.35 eV measure 0.49 to 0.60 eV. So a low calculated electron barrier on Ge, or a high one for holes, is probably not a real contact's.", "notes": ["every interface is clean and at 0 K; the search lets the outer 3 to 4 Å of each crystal mix, which for a reactive metal can take up most or all of the contact, as that may be only 11 Å thick", "the search is short and can miss the lowest arrangement, and the barriers have no image lowering or band bending", "the k-mesh is shifted to leave out the zone's centre, so states at a band's very edge aren't sampled; a negative barrier means that the Fermi level lies in the band, and its size is rough", "VASP supplied the band edges' small steps from the k-mesh to the true extrema, and the spin–orbit shift"], "caution": "Some of these results are doubtful; see the notes after them.", "electron_barrier_eV": 0.3, "hole_barrier_eV": 0.35, "hse06_band_gap_eV": 0.65, "interface_energy_J_per_m2": -0.98, "interface_energy_with_no_reservoir_J_per_m2": -0.75, "values_are": "means over the cells", "cells_without_a_result": 0, "barrier_standard_error_eV": 0.09, "barrier_standard_error_is": "from the difference between a cell's two interfaces", "chemical_potentials_against_the_elements_eV": {"Ge": 0.0, "Y": -0.34, "Ag": -0.34}, "cells": [{"contact_face": "(210)", "contact_strains_percent": [-0.9, -4.1], "area_angstrom2": 55.8, "formula": "Ag13Ge57Y18", "electron_barrier_eV": 0.13, "hole_barrier_eV": 0.53, "interface_energy_J_per_m2": -1.18, "rough_electron_barriers_at_the_semiconductors_upper_and_lower_faces_from_the_field_in_its_middle_eV": [0.18, 0.07], "depth_of_the_deepest_atom_whose_bonding_differs_from_the_bulks_angstrom": 4.1, "k_mesh": [4, 4, 1], "largest_force_eV_per_angstrom": 0.039, "relaxation_settled": true, "thickest_mixed_layer_angstrom": 2.8, "contact_atoms": 31, "contact_atoms_over_3.6_angstrom_from_the_semiconductors": 8, "structure_from_the_learned_potential": {"lattice_angstrom": [[0.0, 6.951, 0.0], [-8.027, 0.0, 0.0], [-0.82, 0.658, 35.81]], "species": ["Ag", "Ag", "Ag", "Y", "Ag", "Ge", "Ge", "Ge", "Ge", "Ge", "Ge", "Y", "Y", "Y", "Y", "Ge", "Ge", "Ge", "Ge", "Ge", "Ge", "Ge", "Ge", "Ge", "Ge", "Ge", "Ge", "Ge", "Ge", "Ge", "Ge", "Ge", "Ge", "Ge", "Ge", "Ge", "Ge", "Ge", "Ge", "Ge", "Ge", "Ge", "Ge", "Ge", "Ge", "Ge", "Ge", "Ge", "Ge", "Ge", "Ge", "Ge", "Ge", "Ge", "Ge", "Ge", "Ge", "Ge", "Ge", "Ge", "Ge", "Ge", "Ge", "Y", "Y", "Y", "Ge", "Y", "Ag", "Ge", "Y", "Ge", "Ag", "Ag", "Y", "Y", "Ag", "Ag", "Y", "Y", "Ag", "Ag", "Y", "Y", "Ag", "Ag", "Y", "Y"], "cartesian_positions_angstrom": [[-5.895, 4.303, -15.29], [-5.936, 0.259, -15.355], [-8.268, 5.641, -14.916], [-8.132, 2.231, -14.767], [-2.006, 3.632, -13.103], [-4.621, 7.242, -12.893], [-4.201, 4.705, -12.673], [0.654, 0.2, -12.821], [-2.056, 1.015, -12.823], [-5.995, 2.936, -12.855], [-7.854, 4.657, -12.45], [-2.044, 5.819, -10.869], [-5.992, 5.818, -10.595], [-0.031, 2.28, -10.803], [-4.008, 2.333, -10.802], [-2.003, 3.488, -8.828], [-6.026, 3.447, -8.787], [-3.954, 6.974, -8.769], [-8.08, 6.956, -8.776], [-2.0, 1.205, -7.782], [-6.021, 1.142, -7.824], [-4.006, 4.632, -7.824], [-8.033, 4.631, -7.817], [-6.02, 1.158, -5.325], [0.0, 4.634, -5.325], [-2.007, 1.158, -5.325], [-4.013, 4.634, -5.325], [-4.013, 2.317, -4.506], [-6.02, 5.793, -4.506], [0.0, 2.317, -4.506], [-2.007, 5.793, -4.506], [-4.013, 2.317, -2.048], [-6.02, 5.793, -2.048], [0.0, 2.317, -2.048], [-2.007, 5.793, -2.048], [-2.007, 3.476, -1.229], [-4.013, 6.951, -1.229], [-6.02, 3.476, -1.229], [0.0, 6.951, -1.229], [-2.007, 3.476, 1.229], [-4.013, 6.951, 1.229], [-6.02, 3.476, 1.229], [0.0, 6.951, 1.229], [0.0, 4.634, 2.048], [-2.007, 1.158, 2.048], [-4.013, 4.634, 2.048], [-6.02, 1.158, 2.048], [0.0, 4.634, 4.506], [-2.007, 1.158, 4.506], [-4.013, 4.634, 4.506], [-6.02, 1.158, 4.506], [-6.02, 5.793, 5.325], [0.0, 2.317, 5.325], [-2.007, 5.793, 5.325], [-4.013, 2.317, 5.325], [-8.017, 2.319, 7.762], [-4.057, 2.261, 7.772], [-1.894, 5.873, 7.774], [-5.968, 5.81, 7.833], [-2.111, 3.552, 8.574], [-5.994, 3.486, 8.742], [-3.917, -0.088, 8.764], [-7.914, 0.043, 8.901], [-0.104, 2.742, 10.646], [-1.816, 6.273, 11.145], [-5.351, 5.182, 11.254], [-2.84, 3.683, 11.018], [-4.733, 1.675, 10.904], [-7.24, 0.441, 12.297], [-7.738, 4.61, 12.812], [-1.945, 2.446, 13.475], [-4.042, 7.216, 13.356], [-1.251, 6.437, 14.044], [-3.773, 4.646, 14.001], [-6.182, 2.587, 14.136], [-6.343, 6.054, 15.035], [-0.83, 4.292, 15.736], [-0.616, 1.394, 15.959], [-3.528, 3.062, 16.695], [-3.1, 6.509, 16.334], [-5.108, 5.087, 18.174], [-5.165, 0.976, 18.072], [-7.314, 3.05, 17.946], [-7.918, 6.435, 18.114], [-2.251, 4.589, 18.867], [-2.177, 1.414, 18.729], [-4.612, 2.991, 20.707], [-3.905, 6.581, 20.607]]}, "structure_relaxed_in_r2scan": {"lattice_angstrom": [[0.0, 6.951, 0.0], [-8.027, 0.0, 0.0], [-0.78, 0.631, 35.854]], "species": ["Ag", "Ag", "Ag", "Y", "Ag", "Ge", "Ge", "Ge", "Ge", "Ge", "Ge", "Y", "Y", "Y", "Y", "Ge", "Ge", "Ge", "Ge", "Ge", "Ge", "Ge", "Ge", "Ge", "Ge", "Ge", "Ge", "Ge", "Ge", "Ge", "Ge", "Ge", "Ge", "Ge", "Ge", "Ge", "Ge", "Ge", "Ge", "Ge", "Ge", "Ge", "Ge", "Ge", "Ge", "Ge", "Ge", "Ge", "Ge", "Ge", "Ge", "Ge", "Ge", "Ge", "Ge", "Ge", "Ge", "Ge", "Ge", "Ge", "Ge", "Ge", "Ge", "Y", "Y", "Y", "Ge", "Y", "Ag", "Ge", "Y", "Ge", "Ag", "Ag", "Y", "Y", "Ag", "Ag", "Y", "Y", "Ag", "Ag", "Y", "Y", "Ag", "Ag", "Y", "Y"], "cartesian_positions_angstrom": [[-5.93, 4.282, -15.372], [-5.966, 0.284, -15.381], [-8.312, 5.663, -14.911], [-8.168, 2.251, -14.826], [-2.004, 3.622, -13.077], [-4.585, 7.218, -12.922], [-4.196, 4.704, -12.74], [0.644, 0.223, -12.809], [-2.057, 1.014, -12.912], [-5.991, 2.98, -12.904], [-7.834, 4.646, -12.501], [-2.044, 5.82, -10.91], [-5.992, 5.8, -10.648], [-0.034, 2.284, -10.857], [-3.986, 2.351, -10.879], [-2.0, 3.482, -8.802], [-6.012, 3.437, -8.778], [-3.964, 6.974, -8.761], [-8.074, 6.948, -8.761], [-1.998, 1.18, -7.785], [-6.024, 1.128, -7.813], [-4.01, 4.622, -7.818], [-8.022, 4.618, -7.817], [-6.02, 1.158, -5.325], [0.0, 4.634, -5.325], [-2.007, 1.158, -5.325], [-4.013, 4.634, -5.325], [-4.013, 2.317, -4.506], [-6.02, 5.793, -4.506], [0.0, 2.317, -4.506], [-2.007, 5.793, -4.506], [-4.013, 2.317, -2.048], [-6.02, 5.793, -2.048], [0.0, 2.317, -2.048], [-2.007, 5.793, -2.048], [-2.007, 3.476, -1.229], [-4.013, 6.951, -1.229], [-6.02, 3.476, -1.229], [0.0, 6.951, -1.229], [-2.007, 3.476, 1.229], [-4.013, 6.951, 1.229], [-6.02, 3.476, 1.229], [0.0, 6.951, 1.229], [0.0, 4.634, 2.048], [-2.007, 1.158, 2.048], [-4.013, 4.634, 2.048], [-6.02, 1.158, 2.048], [0.0, 4.634, 4.506], [-2.007, 1.158, 4.506], [-4.013, 4.634, 4.506], [-6.02, 1.158, 4.506], [-6.02, 5.793, 5.325], [0.0, 2.317, 5.325], [-2.007, 5.793, 5.325], [-4.013, 2.317, 5.325], [-7.996, 2.298, 7.751], [-4.04, 2.265, 7.77], [-1.886, 5.862, 7.767], [-5.977, 5.817, 7.833], [-2.089, 3.542, 8.568], [-5.994, 3.473, 8.727], [-3.905, -0.089, 8.768], [-7.928, 0.042, 8.894], [-0.143, 2.737, 10.643], [-1.82, 6.332, 11.197], [-5.336, 5.218, 11.24], [-2.861, 3.744, 11.034], [-4.721, 1.715, 10.911], [-7.228, 0.468, 12.348], [-7.711, 4.597, 12.779], [-1.92, 2.458, 13.495], [-4.016, 7.263, 13.398], [-1.26, 6.419, 14.056], [-3.797, 4.648, 14.028], [-6.167, 2.582, 14.174], [-6.394, 6.037, 15.051], [-0.852, 4.289, 15.746], [-0.631, 1.408, 15.989], [-3.492, 3.065, 16.726], [-3.099, 6.518, 16.325], [-5.109, 5.08, 18.146], [-5.174, 0.978, 18.071], [-7.342, 3.056, 17.936], [-7.952, 6.427, 18.148], [-2.229, 4.559, 18.873], [-2.189, 1.414, 18.728], [-4.59, 2.979, 20.698], [-3.908, 6.553, 20.55]]}}, {"contact_face": "(100)", "contact_strains_percent": [-3.1, -4.1], "area_angstrom2": 97.6, "formula": "Ag24Ge104Y35", "electron_barrier_eV": 0.44, "hole_barrier_eV": 0.21, "interface_energy_J_per_m2": -0.92, "rough_electron_barriers_at_the_semiconductors_upper_and_lower_faces_from_the_field_in_its_middle_eV": [0.13, 0.75], "k_mesh": [4, 2, 1], "largest_force_eV_per_angstrom": 0.091, "relaxation_settled": true, "thickest_mixed_layer_angstrom": 3.5, "contact_atoms": 59, "contact_atoms_over_3.6_angstrom_from_the_semiconductors": 21, "structure_from_the_learned_potential": {"lattice_angstrom": [[0.0, 6.951, 0.0], [-14.047, -3.476, 0.0], [-1.662, -2.319, 38.683]], "species": ["Ag", "Ag", "Ag", "Ag", "Ag", "Ag", "Ag", "Y", "Ag", "Ge", "Ge", "Y", "Y", "Y", "Y", "Ge", "Ge", "Ge", "Ge", "Ge", "Ge", "Ge", "Y", "Y", "Y", "Y", "Ge", "Ge", "Ge", "Ge", "Ge", "Ge", "Ge", "Ge", "Ge", "Ge", "Ge", "Ge", "Ge", "Ge", "Ge", "Ge", "Ge", "Ge", "Ge", "Ge", "Ge", "Ge", "Ge", "Ge", "Ge", "Ge", "Ge", "Ge", "Ge", "Ge", "Ge", "Ge", "Ge", "Ge", "Ge", "Ge", "Ge", "Ge", "Ge", "Ge", "Ge", "Ge", "Ge", "Ge", "Ge", "Ge", "Ge", "Ge", "Ge", "Ge", "Ge", "Ge", "Ge", "Ge", "Ge", "Ge", "Ge", "Ge", "Ge", "Ge", "Ge", "Ge", "Ge", "Ge", "Ge", "Ge", "Ge", "Ge", "Ge", "Ge", "Ge", "Ge", "Ge", "Ge", "Ge", "Ge", "Ge", "Ge", "Ge", "Ge", "Ge", "Ge", "Ge", "Ge", "Ge", "Ge", "Ge", "Ge", "Y", "Y", "Y", "Y", "Ge", "Y", "Y", "Ge", "Ge", "Ge", "Ge", "Ge", "Ge", "Y", "Y", "Y", "Y", "Ag", "Ag", "Ag", "Ag", "Ag", "Ag", "Ag", "Ag", "Y", "Y", "Y", "Y", "Y", "Y", "Y", "Y", "Ag", "Ag", "Ag", "Ag", "Ag", "Ag", "Ag", "Ag", "Y", "Y", "Y", "Y", "Y", "Y", "Y", "Y"], "cartesian_positions_angstrom": [[-11.076, 1.98, -16.205], [-11.137, -1.608, -16.113], [-3.998, 1.862, -16.04], [-0.417, 2.061, -15.969], [-0.401, 5.32, -15.976], [-4.064, 5.492, -15.901], [-7.476, -1.759, -15.865], [-6.918, 1.084, -14.832], [-2.077, 0.216, -14.6], [-12.585, 3.587, -14.498], [-9.679, 0.159, -14.457], [-12.532, 0.261, -13.968], [-9.62, 3.685, -13.932], [-2.202, 3.663, -13.882], [-5.784, 3.996, -13.651], [-4.326, 1.461, -13.493], [-0.286, 1.553, -13.18], [-7.85, -1.092, -13.13], [-3.878, 5.968, -13.096], [-0.369, 5.036, -12.113], [-7.687, 2.425, -12.005], [-3.943, 2.677, -11.4], [-12.543, 3.687, -11.382], [-9.623, 0.31, -11.404], [-5.897, 0.206, -11.219], [-2.112, 0.277, -11.167], [-12.487, 0.132, -11.128], [-9.713, 3.619, -11.106], [-1.502, 3.17, -10.89], [-6.038, 3.942, -10.822], [-7.988, -0.013, -8.835], [-4.019, 0.012, -8.775], [-0.052, 0.06, -8.779], [-12.071, 0.08, -8.681], [-10.007, 3.505, -8.658], [-1.968, 3.533, -8.508], [-6.04, 3.515, -8.45], [-12.087, -2.275, -7.842], [-9.972, 1.162, -7.84], [-6.023, 1.134, -7.805], [-2.034, 1.181, -7.776], [-4.004, 4.712, -7.759], [-8.051, 4.721, -7.754], [-14.027, 1.281, -7.756], [-8.027, 4.634, -5.325], [-4.013, 4.634, -5.325], [-6.02, 1.158, -5.325], [0.0, 4.634, -5.325], [-2.007, 1.158, -5.325], [-10.033, 1.158, -5.325], [-12.04, -2.317, -5.325], [-6.02, -1.158, -4.506], [-2.007, 5.793, -4.506], [-4.013, 2.317, -4.506], [-12.04, 2.317, -4.506], [0.0, 2.317, -4.506], [-8.027, 2.317, -4.506], [-10.033, -1.158, -4.506], [-6.02, -1.158, -2.048], [-2.007, 5.793, -2.048], [-4.013, 2.317, -2.048], [-12.04, 2.317, -2.048], [0.0, 2.317, -2.048], [-8.027, 2.317, -2.048], [-10.033, -1.158, -2.048], [-4.013, 0.0, -1.229], [0.0, 6.951, -1.229], [-2.007, 3.476, -1.229], [-10.033, 3.476, -1.229], [-12.04, 0.0, -1.229], [-6.02, 3.476, -1.229], [-8.027, 0.0, -1.229], [-4.013, 0.0, 1.229], [0.0, 6.951, 1.229], [-2.007, 3.476, 1.229], [-10.033, 3.476, 1.229], [-12.04, 0.0, 1.229], [-6.02, 3.476, 1.229], [-8.027, 0.0, 1.229], [-2.007, 1.158, 2.048], [-12.04, -2.317, 2.048], [0.0, 4.634, 2.048], [-8.027, 4.634, 2.048], [-10.033, 1.158, 2.048], [-4.013, 4.634, 2.048], [-6.02, 1.158, 2.048], [-2.007, 1.158, 4.506], [-12.04, -2.317, 4.506], [0.0, 4.634, 4.506], [-8.027, 4.634, 4.506], [-10.033, 1.158, 4.506], [-4.013, 4.634, 4.506], [-6.02, 1.158, 4.506], [0.0, 2.317, 5.325], [-10.033, -1.158, 5.325], [-12.04, 2.317, 5.325], [-6.02, -1.158, 5.325], [-8.027, 2.317, 5.325], [-2.007, 5.793, 5.325], [-4.013, 2.317, 5.325], [-9.898, -1.187, 7.727], [-14.051, -1.089, 7.76], [-12.103, 2.392, 7.778], [-7.922, 2.335, 7.804], [-4.001, 2.341, 7.817], [-2.149, 5.78, 7.86], [-6.007, -1.121, 7.918], [-11.882, 0.05, 8.534], [-9.985, 3.36, 8.656], [-0.253, 0.129, 8.729], [-1.999, 3.38, 8.874], [-8.042, 0.134, 8.848], [-5.939, 3.436, 8.937], [-4.052, 0.164, 8.95], [-12.038, -2.301, 10.115], [-13.788, 1.236, 10.292], [-8.194, 4.73, 10.402], [-3.806, 4.81, 10.708], [-10.28, -0.113, 10.979], [-1.718, 1.278, 11.726], [-5.77, 1.339, 11.699], [-13.212, -0.772, 12.43], [-13.143, 3.348, 12.461], [-8.285, 2.724, 12.759], [-3.779, 3.056, 13.207], [-8.256, 0.018, 12.766], [-3.768, -0.43, 13.268], [-11.096, 1.406, 13.224], [-6.287, 4.841, 13.281], [-10.441, -2.082, 13.367], [-1.128, 4.812, 13.352], [-6.026, 2.659, 15.133], [-12.871, -0.577, 15.069], [-12.889, 3.24, 15.105], [-1.787, 2.668, 15.148], [-5.966, -0.069, 15.254], [-1.814, -0.099, 15.246], [-9.047, 2.848, 15.316], [-9.016, -0.166, 15.314], [-7.412, 4.785, 16.935], [-10.939, -2.125, 16.995], [-0.283, 1.322, 17.341], [-3.87, 1.338, 16.837], [-7.42, 1.324, 17.55], [-11.063, 1.33, 17.0], [-0.372, 4.78, 17.086], [-3.864, 4.771, 16.12], [-5.329, 3.288, 18.628], [-9.354, 3.173, 18.891], [-12.517, 3.091, 19.145], [-2.369, -0.553, 18.707], [-5.353, -0.645, 18.624], [-9.284, -0.561, 18.981], [-12.529, -0.433, 19.126], [-2.35, 3.206, 18.771], [-7.314, 4.678, 20.547], [-10.853, -2.161, 21.112], [-0.529, 1.34, 20.696], [-3.978, 1.357, 20.777], [-7.411, 1.233, 21.079], [-10.775, 1.306, 20.806], [-0.429, 4.827, 20.802], [-3.887, 4.824, 20.827]]}, "structure_relaxed_in_r2scan": {"lattice_angstrom": [[0.0, 6.951, 0.0], [-14.047, -3.476, 0.0], [-1.693, -2.372, 38.609]], "species": ["Ag", "Ag", "Ag", "Ag", "Ag", "Ag", "Ag", "Y", "Ag", "Ge", "Ge", "Y", "Y", "Y", "Y", "Ge", "Ge", "Ge", "Ge", "Ge", "Ge", "Ge", "Y", "Y", "Y", "Y", "Ge", "Ge", "Ge", "Ge", "Ge", "Ge", "Ge", "Ge", "Ge", "Ge", "Ge", "Ge", "Ge", "Ge", "Ge", "Ge", "Ge", "Ge", "Ge", "Ge", "Ge", "Ge", "Ge", "Ge", "Ge", "Ge", "Ge", "Ge", "Ge", "Ge", "Ge", "Ge", "Ge", "Ge", "Ge", "Ge", "Ge", "Ge", "Ge", "Ge", "Ge", "Ge", "Ge", "Ge", "Ge", "Ge", "Ge", "Ge", "Ge", "Ge", "Ge", "Ge", "Ge", "Ge", "Ge", "Ge", "Ge", "Ge", "Ge", "Ge", "Ge", "Ge", "Ge", "Ge", "Ge", "Ge", "Ge", "Ge", "Ge", "Ge", "Ge", "Ge", "Ge", "Ge", "Ge", "Ge", "Ge", "Ge", "Ge", "Ge", "Ge", "Ge", "Ge", "Ge", "Ge", "Ge", "Ge", "Ge", "Y", "Y", "Y", "Y", "Ge", "Y", "Y", "Ge", "Ge", "Ge", "Ge", "Ge", "Ge", "Y", "Y", "Y", "Y", "Ag", "Ag", "Ag", "Ag", "Ag", "Ag", "Ag", "Ag", "Y", "Y", "Y", "Y", "Y", "Y", "Y", "Y", "Ag", "Ag", "Ag", "Ag", "Ag", "Ag", "Ag", "Ag", "Y", "Y", "Y", "Y", "Y", "Y", "Y", "Y"], "cartesian_positions_angstrom": [[-11.118, 2.05, -16.254], [-11.133, -1.561, -16.078], [-3.951, 1.933, -15.994], [-0.356, 2.134, -15.932], [-0.374, 5.352, -16.025], [-4.034, 5.553, -15.863], [-7.453, -1.755, -15.855], [-6.838, 1.085, -14.866], [-2.004, 0.24, -14.567], [-12.629, 3.646, -14.581], [-9.696, 0.289, -14.501], [-12.524, 0.415, -13.967], [-9.622, 3.708, -13.912], [-2.197, 3.757, -13.856], [-5.816, 4.038, -13.615], [-4.326, 1.517, -13.465], [-0.248, 1.638, -13.135], [-7.909, -1.004, -13.179], [-3.88, 6.04, -13.109], [-0.364, 5.053, -12.042], [-7.713, 2.475, -11.983], [-3.958, 2.755, -11.392], [-12.586, 3.719, -11.356], [-9.644, 0.312, -11.389], [-5.928, 0.285, -11.196], [-2.115, 0.313, -11.111], [-12.548, 0.034, -11.123], [-9.772, 3.57, -11.084], [-1.528, 3.188, -10.881], [-6.045, 4.036, -10.817], [-7.996, -0.041, -8.838], [-4.032, -0.014, -8.775], [-0.053, 0.043, -8.763], [-12.083, 0.041, -8.654], [-10.02, 3.47, -8.631], [-1.981, 3.502, -8.486], [-6.046, 3.484, -8.458], [-12.089, -2.312, -7.826], [-9.978, 1.124, -7.836], [-6.031, 1.1, -7.805], [-2.037, 1.139, -7.77], [-4.017, 4.685, -7.761], [-8.056, 4.689, -7.755], [-14.036, 1.249, -7.76], [-8.027, 4.634, -5.325], [-4.013, 4.634, -5.325], [-6.02, 1.158, -5.325], [0.0, 4.634, -5.325], [-2.007, 1.158, -5.325], [-10.033, 1.158, -5.325], [-12.04, -2.317, -5.325], [-6.02, -1.158, -4.506], [-2.007, 5.793, -4.506], [-4.013, 2.317, -4.506], [-12.04, 2.317, -4.506], [0.0, 2.317, -4.506], [-8.027, 2.317, -4.506], [-10.033, -1.158, -4.506], [-6.02, -1.158, -2.048], [-2.007, 5.793, -2.048], [-4.013, 2.317, -2.048], [-12.04, 2.317, -2.048], [0.0, 2.317, -2.048], [-8.027, 2.317, -2.048], [-10.033, -1.158, -2.048], [-4.013, 0.0, -1.229], [0.0, 6.951, -1.229], [-2.007, 3.476, -1.229], [-10.033, 3.476, -1.229], [-12.04, 0.0, -1.229], [-6.02, 3.476, -1.229], [-8.027, 0.0, -1.229], [-4.013, 0.0, 1.229], [0.0, 6.951, 1.229], [-2.007, 3.476, 1.229], [-10.033, 3.476, 1.229], [-12.04, 0.0, 1.229], [-6.02, 3.476, 1.229], [-8.027, 0.0, 1.229], [-2.007, 1.158, 2.048], [-12.04, -2.317, 2.048], [0.0, 4.634, 2.048], [-8.027, 4.634, 2.048], [-10.033, 1.158, 2.048], [-4.013, 4.634, 2.048], [-6.02, 1.158, 2.048], [-2.007, 1.158, 4.506], [-12.04, -2.317, 4.506], [0.0, 4.634, 4.506], [-8.027, 4.634, 4.506], [-10.033, 1.158, 4.506], [-4.013, 4.634, 4.506], [-6.02, 1.158, 4.506], [0.0, 2.317, 5.325], [-10.033, -1.158, 5.325], [-12.04, 2.317, 5.325], [-6.02, -1.158, 5.325], [-8.027, 2.317, 5.325], [-2.007, 5.793, 5.325], [-4.013, 2.317, 5.325], [-9.846, -1.181, 7.735], [-14.008, -1.105, 7.762], [-12.09, 2.385, 7.777], [-7.924, 2.328, 7.779], [-3.983, 2.332, 7.799], [-2.17, 5.776, 7.827], [-5.996, -1.102, 7.873], [-11.809, 0.038, 8.583], [-9.967, 3.363, 8.654], [-0.298, 0.101, 8.722], [-1.973, 3.376, 8.825], [-7.97, 0.141, 8.86], [-5.937, 3.441, 8.854], [-4.057, 0.157, 8.94], [-12.074, -2.398, 10.064], [-13.776, 1.212, 10.294], [-8.141, 4.737, 10.351], [-3.826, 4.759, 10.609], [-10.526, -0.146, 11.058], [-1.682, 1.224, 11.789], [-5.797, 1.289, 11.698], [-13.15, -0.782, 12.369], [-13.113, 3.401, 12.474], [-8.374, 2.737, 12.666], [-3.813, 3.239, 13.192], [-8.263, 0.115, 12.811], [-3.774, -0.656, 13.311], [-11.098, 1.474, 13.257], [-6.39, 4.844, 13.283], [-10.457, -2.041, 13.365], [-0.996, 4.797, 13.394], [-5.996, 2.704, 15.203], [-12.898, -0.531, 15.025], [-12.904, 3.205, 15.119], [-1.858, 2.66, 15.085], [-5.979, -0.05, 15.242], [-1.857, -0.112, 15.196], [-8.973, 2.884, 15.293], [-8.997, -0.165, 15.33], [-7.408, 4.812, 16.976], [-10.951, -2.112, 16.972], [-0.318, 1.327, 17.258], [-3.871, 1.332, 16.89], [-7.443, 1.35, 17.591], [-11.072, 1.349, 16.972], [-0.409, 4.782, 17.109], [-3.871, 4.783, 16.186], [-5.3, 3.312, 18.62], [-9.418, 3.186, 18.84], [-12.506, 3.092, 19.1], [-2.398, -0.567, 18.712], [-5.378, -0.633, 18.648], [-9.315, -0.578, 18.976], [-12.519, -0.426, 19.077], [-2.351, 3.212, 18.834], [-7.339, 4.64, 20.473], [-10.876, -2.173, 21.079], [-0.531, 1.335, 20.586], [-3.97, 1.373, 20.737], [-7.418, 1.18, 21.023], [-10.789, 1.303, 20.77], [-0.438, 4.853, 20.716], [-3.917, 4.847, 20.843]]}}, {"contact_face": "(111)", "contact_strains_percent": [3.6, 3.6], "area_angstrom2": 97.6, "formula": "Ag24Ge102Y30", "electron_barrier_eV": 0.31, "hole_barrier_eV": 0.35, "interface_energy_J_per_m2": -0.89, "rough_electron_barriers_at_the_semiconductors_upper_and_lower_faces_from_the_field_in_its_middle_eV": [0.44, 0.18], "k_mesh": [4, 4, 1], "largest_force_eV_per_angstrom": 0.063, "relaxation_settled": true, "thickest_mixed_layer_angstrom": 5.3, "contact_atoms": 54, "contact_atoms_over_3.6_angstrom_from_the_semiconductors": 12, "structure_from_the_learned_potential": {"lattice_angstrom": [[-2.007, 10.427, 0.0], [-8.027, -6.951, 0.0], [-1.756, 2.836, 36.748]], "species": ["Ag", "Ag", "Ag", "Ag", "Y", "Y", "Y", "Y", "Ge", "Ge", "Ag", "Ge", "Ag", "Ag", "Ag", "Y", "Ge", "Ge", "Y", "Y", "Y", "Y", "Ge", "Ge", "Ge", "Ge", "Ge", "Ge", "Ge", "Ge", "Ge", "Ge", "Ge", "Ge", "Ge", "Ge", "Ge", "Ge", "Ge", "Ge", "Ge", "Ge", "Ge", "Ge", "Ge", "Ge", "Ge", "Ge", "Ge", "Ge", "Ge", "Ge", "Ge", "Ge", "Ge", "Ge", "Ge", "Ge", "Ge", "Ge", "Ge", "Ge", "Ge", "Ge", "Ge", "Ge", "Ge", "Ge", "Ge", "Ge", "Ge", "Ge", "Ge", "Ge", "Ge", "Ge", "Ge", "Ge", "Ge", "Ge", "Ge", "Ge", "Ge", "Ge", "Ge", "Ge", "Ge", "Ge", "Ge", "Ge", "Ge", "Ge", "Ge", "Ge", "Ge", "Ge", "Ge", "Ge", "Ge", "Ge", "Ge", "Ge", "Ge", "Ge", "Ge", "Ge", "Ge", "Y", "Y", "Ge", "Y", "Ge", "Ge", "Y", "Y", "Ge", "Ge", "Ag", "Ge", "Ge", "Y", "Ag", "Ge", "Y", "Ge", "Y", "Ag", "Ge", "Ge", "Y", "Ag", "Ge", "Ag", "Ag", "Ag", "Ag", "Y", "Y", "Y", "Y", "Ag", "Ag", "Ag", "Ag", "Y", "Y", "Y", "Y", "Ag", "Ag", "Ag", "Ag", "Y", "Y", "Y", "Y"], "cartesian_positions_angstrom": [[-7.428, 0.276, -14.533], [-2.616, -1.432, -14.867], [-6.594, -4.628, -14.834], [-3.584, 3.73, -14.828], [-6.531, 3.258, -14.075], [-5.37, -1.794, -13.472], [-2.054, 1.132, -13.591], [-2.362, 7.362, -13.558], [-9.282, 3.736, -13.048], [-4.502, 5.386, -12.868], [-1.674, 4.131, -12.686], [-5.434, 1.017, -12.688], [-5.238, -4.974, -12.268], [-7.776, -0.863, -11.926], [-2.852, 9.349, -11.303], [-4.156, 3.077, -11.101], [-3.431, 0.12, -11.208], [-6.182, -2.89, -11.015], [-3.271, -2.87, -11.047], [-0.238, 2.106, -10.848], [-7.895, 2.101, -10.955], [-2.127, 5.989, -10.247], [-6.088, 3.505, -8.876], [-6.039, -3.427, -8.624], [-3.974, 0.05, -8.741], [-2.055, 3.434, -8.761], [-1.998, 10.367, -8.796], [-7.92, 0.019, -8.769], [-4.074, 6.979, -8.504], [-8.042, 4.628, -7.831], [-5.983, 1.23, -7.826], [-4.088, 4.589, -7.799], [-8.075, -2.287, -7.798], [-4.053, -2.241, -7.753], [-1.957, 1.134, -7.8], [-1.957, 8.116, -7.764], [-8.027, -2.317, -5.325], [-2.007, 8.11, -5.325], [-6.02, 1.158, -5.325], [-8.027, 4.634, -5.325], [-2.007, 1.158, -5.325], [-4.013, 4.634, -5.325], [-4.013, -2.317, -5.325], [-6.02, -1.158, -4.506], [-8.027, 2.317, -4.506], [-4.013, 2.317, -4.506], [-6.02, 5.793, -4.506], [-8.027, -4.634, -4.506], [-2.007, 5.793, -4.506], [-2.007, -1.158, -4.506], [-6.02, -1.158, -2.048], [-8.027, 2.317, -2.048], [-4.013, 2.317, -2.048], [-6.02, 5.793, -2.048], [-8.027, -4.634, -2.048], [-2.007, 5.793, -2.048], [-2.007, -1.158, -2.048], [-4.013, 0.0, -1.229], [-6.02, 3.476, -1.229], [-2.007, 3.476, -1.229], [-4.013, 6.951, -1.229], [-6.02, -3.476, -1.229], [-8.027, 0.0, -1.229], [-2.007, 10.427, -1.229], [-4.013, 0.0, 1.229], [-6.02, 3.476, 1.229], [-2.007, 3.476, 1.229], [-4.013, 6.951, 1.229], [-6.02, -3.476, 1.229], [-8.027, 0.0, 1.229], [0.0, 0.0, 1.229], [-2.007, 1.158, 2.048], [-4.013, 4.634, 2.048], [-8.027, -2.317, 2.048], [-2.007, 8.11, 2.048], [-4.013, -2.317, 2.048], [-6.02, 1.158, 2.048], [-8.027, 4.634, 2.048], [-2.007, 1.158, 4.506], [-4.013, 4.634, 4.506], [-8.027, -2.317, 4.506], [-2.007, 8.11, 4.506], [-4.013, -2.317, 4.506], [-6.02, 1.158, 4.506], [-8.027, 4.634, 4.506], [-8.027, -4.634, 5.325], [-2.007, 5.793, 5.325], [-6.02, -1.158, 5.325], [-8.027, 2.317, 5.325], [-2.007, -1.158, 5.325], [-4.013, 2.317, 5.325], [-6.02, 5.793, 5.325], [-2.142, -1.195, 7.764], [-6.074, 5.769, 7.777], [-1.99, 5.809, 7.764], [-7.955, -4.706, 7.784], [-6.003, -1.133, 7.806], [-4.047, 2.247, 7.821], [-8.059, 2.249, 7.832], [-1.947, 3.443, 8.459], [-0.107, -0.118, 8.665], [-6.047, 3.431, 8.715], [-6.026, -3.447, 8.757], [-4.101, 6.931, 8.654], [-4.046, -0.022, 8.891], [-7.992, -0.015, 8.82], [-1.1, 3.754, 10.711], [-5.987, 5.926, 10.897], [-2.176, 6.757, 10.817], [-2.829, 9.722, 11.029], [-6.274, -1.456, 11.085], [-5.37, 3.029, 11.239], [-6.894, -4.733, 11.449], [-2.851, 1.327, 11.458], [-8.116, 2.683, 11.623], [-3.046, -1.778, 11.39], [-3.445, 4.407, 11.762], [-5.56, 1.11, 12.984], [-8.321, -0.143, 12.995], [-5.827, -3.58, 13.585], [-8.748, -3.04, 13.444], [-5.328, 7.373, 13.685], [-7.229, -5.723, 13.796], [-2.653, 8.875, 13.903], [-3.519, -0.371, 13.812], [-6.265, 4.234, 14.418], [-3.086, 5.817, 13.903], [-7.669, 1.63, 14.598], [-3.503, 3.122, 14.053], [-6.133, -1.073, 15.056], [-1.65, 1.362, 14.923], [-3.676, 7.006, 16.131], [-4.639, 1.542, 15.96], [-6.347, 6.824, 16.206], [-9.424, 3.264, 16.305], [-8.989, -0.844, 15.898], [-7.301, 1.435, 17.404], [-3.22, 4.188, 16.779], [-7.149, -4.214, 16.49], [-2.718, -0.838, 16.745], [-6.895, 4.393, 17.696], [-2.19, 7.655, 18.212], [-5.404, -1.538, 18.078], [-1.575, 1.786, 17.884], [-8.411, -1.728, 18.874], [-4.341, 1.436, 19.004], [-9.566, 3.445, 19.286], [-5.214, 6.721, 18.875], [-7.553, 0.856, 20.346], [-3.414, 4.54, 20.061], [-6.32, -4.044, 19.627], [-2.444, -0.793, 19.923], [-1.417, 2.405, 20.85], [-5.27, -1.376, 21.156], [-2.424, 7.324, 21.226], [-6.403, 3.773, 20.761]]}, "structure_relaxed_in_r2scan": {"lattice_angstrom": [[-2.007, 10.427, 0.0], [-8.027, -6.951, 0.0], [-1.8, 2.817, 36.766]], "species": ["Ag", "Ag", "Ag", "Ag", "Y", "Y", "Y", "Y", "Ge", "Ge", "Ag", "Ge", "Ag", "Ag", "Ag", "Y", "Ge", "Ge", "Y", "Y", "Y", "Y", "Ge", "Ge", "Ge", "Ge", "Ge", "Ge", "Ge", "Ge", "Ge", "Ge", "Ge", "Ge", "Ge", "Ge", "Ge", "Ge", "Ge", "Ge", "Ge", "Ge", "Ge", "Ge", "Ge", "Ge", "Ge", "Ge", "Ge", "Ge", "Ge", "Ge", "Ge", "Ge", "Ge", "Ge", "Ge", "Ge", "Ge", "Ge", "Ge", "Ge", "Ge", "Ge", "Ge", "Ge", "Ge", "Ge", "Ge", "Ge", "Ge", "Ge", "Ge", "Ge", "Ge", "Ge", "Ge", "Ge", "Ge", "Ge", "Ge", "Ge", "Ge", "Ge", "Ge", "Ge", "Ge", "Ge", "Ge", "Ge", "Ge", "Ge", "Ge", "Ge", "Ge", "Ge", "Ge", "Ge", "Ge", "Ge", "Ge", "Ge", "Ge", "Ge", "Ge", "Ge", "Ge", "Y", "Y", "Ge", "Y", "Ge", "Ge", "Y", "Y", "Ge", "Ge", "Ag", "Ge", "Ge", "Y", "Ag", "Ge", "Y", "Ge", "Y", "Ag", "Ge", "Ge", "Y", "Ag", "Ge", "Ag", "Ag", "Ag", "Ag", "Y", "Y", "Y", "Y", "Ag", "Ag", "Ag", "Ag", "Y", "Y", "Y", "Y", "Ag", "Ag", "Ag", "Ag", "Y", "Y", "Y", "Y"], "cartesian_positions_angstrom": [[-7.404, 0.272, -14.614], [-2.602, -1.372, -14.931], [-6.612, -4.614, -14.853], [-3.57, 3.735, -14.853], [-6.538, 3.246, -14.124], [-5.258, -1.767, -13.467], [-2.035, 1.15, -13.604], [-2.384, 7.417, -13.595], [-9.276, 3.746, -13.016], [-4.495, 5.381, -12.826], [-1.717, 4.143, -12.694], [-5.493, 0.993, -12.666], [-5.23, -4.945, -12.322], [-7.784, -0.845, -12.03], [-2.847, 9.318, -11.249], [-4.152, 3.047, -11.103], [-3.446, 0.111, -11.231], [-6.221, -2.867, -11.048], [-3.283, -2.851, -11.002], [-0.242, 2.102, -10.829], [-7.895, 2.089, -10.925], [-2.142, 6.024, -10.3], [-6.074, 3.494, -8.842], [-6.043, -3.436, -8.659], [-3.99, 0.046, -8.767], [-2.055, 3.448, -8.743], [-2.014, 10.347, -8.782], [-7.944, 0.01, -8.751], [-4.065, 6.953, -8.481], [-8.052, 4.613, -7.834], [-5.993, 1.217, -7.817], [-4.076, 4.583, -7.776], [-8.065, -2.295, -7.797], [-4.06, -2.25, -7.76], [-1.978, 1.125, -7.802], [-1.967, 8.098, -7.753], [-8.027, -2.317, -5.325], [-2.007, 8.11, -5.325], [-6.02, 1.158, -5.325], [-8.027, 4.634, -5.325], [-2.007, 1.158, -5.325], [-4.013, 4.634, -5.325], [-4.013, -2.317, -5.325], [-6.02, -1.158, -4.506], [-8.027, 2.317, -4.506], [-4.013, 2.317, -4.506], [-6.02, 5.793, -4.506], [-8.027, -4.634, -4.506], [-2.007, 5.793, -4.506], [-2.007, -1.158, -4.506], [-6.02, -1.158, -2.048], [-8.027, 2.317, -2.048], [-4.013, 2.317, -2.048], [-6.02, 5.793, -2.048], [-8.027, -4.634, -2.048], [-2.007, 5.793, -2.048], [-2.007, -1.158, -2.048], [-4.013, 0.0, -1.229], [-6.02, 3.476, -1.229], [-2.007, 3.476, -1.229], [-4.013, 6.951, -1.229], [-6.02, -3.476, -1.229], [-8.027, 0.0, -1.229], [-2.007, 10.427, -1.229], [-4.013, 0.0, 1.229], [-6.02, 3.476, 1.229], [-2.007, 3.476, 1.229], [-4.013, 6.951, 1.229], [-6.02, -3.476, 1.229], [-8.027, 0.0, 1.229], [0.0, 0.0, 1.229], [-2.007, 1.158, 2.048], [-4.013, 4.634, 2.048], [-8.027, -2.317, 2.048], [-2.007, 8.11, 2.048], [-4.013, -2.317, 2.048], [-6.02, 1.158, 2.048], [-8.027, 4.634, 2.048], [-2.007, 1.158, 4.506], [-4.013, 4.634, 4.506], [-8.027, -2.317, 4.506], [-2.007, 8.11, 4.506], [-4.013, -2.317, 4.506], [-6.02, 1.158, 4.506], [-8.027, 4.634, 4.506], [-8.027, -4.634, 5.325], [-2.007, 5.793, 5.325], [-6.02, -1.158, 5.325], [-8.027, 2.317, 5.325], [-2.007, -1.158, 5.325], [-4.013, 2.317, 5.325], [-6.02, 5.793, 5.325], [-2.164, -1.178, 7.762], [-6.094, 5.798, 7.78], [-2.009, 5.84, 7.747], [-7.955, -4.694, 7.784], [-6.007, -1.13, 7.796], [-4.062, 2.271, 7.813], [-8.053, 2.264, 7.825], [-1.951, 3.47, 8.431], [-0.112, -0.122, 8.634], [-6.045, 3.454, 8.719], [-6.035, -3.421, 8.789], [-4.105, 6.95, 8.659], [-4.065, 0.02, 8.881], [-7.987, -0.008, 8.789], [-1.065, 3.769, 10.673], [-5.987, 5.937, 10.887], [-2.155, 6.722, 10.775], [-2.794, 9.72, 11.001], [-6.24, -1.376, 11.085], [-5.343, 3.036, 11.241], [-6.934, -4.768, 11.479], [-2.859, 1.314, 11.462], [-8.087, 2.623, 11.629], [-2.998, -1.775, 11.425], [-3.402, 4.387, 11.718], [-5.486, 1.235, 13.126], [-8.333, -0.178, 12.98], [-5.804, -3.581, 13.532], [-8.731, -3.061, 13.384], [-5.317, 7.339, 13.691], [-7.215, -5.72, 13.819], [-2.634, 8.858, 13.867], [-3.503, -0.405, 13.778], [-6.333, 4.203, 14.458], [-3.076, 5.774, 13.898], [-7.67, 1.543, 14.618], [-3.501, 3.092, 14.053], [-6.108, -1.102, 15.048], [-1.643, 1.327, 14.886], [-3.655, 7.028, 16.084], [-4.614, 1.527, 16.026], [-6.333, 6.805, 16.239], [-9.366, 3.272, 16.287], [-8.989, -0.972, 15.915], [-7.31, 1.375, 17.42], [-3.311, 4.207, 16.812], [-7.164, -4.206, 16.482], [-2.682, -0.812, 16.784], [-6.892, 4.352, 17.682], [-2.187, 7.621, 18.183], [-5.387, -1.521, 18.083], [-1.598, 1.822, 17.886], [-8.396, -1.774, 18.903], [-4.353, 1.422, 19.017], [-9.595, 3.434, 19.252], [-5.256, 6.734, 18.91], [-7.557, 0.839, 20.386], [-3.397, 4.562, 20.126], [-6.281, -4.069, 19.624], [-2.47, -0.76, 19.945], [-1.412, 2.406, 20.838], [-5.293, -1.37, 21.178], [-2.444, 7.345, 21.189], [-6.424, 3.761, 20.77]]}}, {"contact_face": "(111)", "contact_strains_percent": [3.6, 3.6], "area_angstrom2": 97.6, "formula": "Ag24Ge109Y31", "electron_barrier_eV": 0.34, "hole_barrier_eV": 0.32, "interface_energy_J_per_m2": -0.94, "rough_electron_barriers_at_the_semiconductors_upper_and_lower_faces_from_the_field_in_its_middle_eV": [0.47, 0.2], "k_mesh": [4, 4, 1], "largest_force_eV_per_angstrom": 0.054, "relaxation_settled": true, "thickest_mixed_layer_angstrom": 3.9, "contact_atoms": 55, "contact_atoms_over_3.6_angstrom_from_the_semiconductors": 20, "structure_from_the_learned_potential": {"lattice_angstrom": [[-2.007, 10.427, 0.0], [-8.027, -6.951, 0.0], [2.998, -0.44, 38.684]], "species": ["Ag", "Ag", "Ag", "Ag", "Ag", "Y", "Y", "Y", "Ge", "Ag", "Ge", "Ag", "Ge", "Y", "Y", "Y", "Ag", "Ge", "Ge", "Ge", "Ge", "Ge", "Y", "Ge", "Ge", "Ge", "Ge", "Y", "Ge", "Ge", "Y", "Ge", "Ge", "Ge", "Ge", "Ge", "Ge", "Ge", "Ge", "Ge", "Ge", "Ge", "Ge", "Ge", "Ge", "Ge", "Ge", "Ge", "Ge", "Ge", "Ge", "Ge", "Ge", "Ge", "Ge", "Ge", "Ge", "Ge", "Ge", "Ge", "Ge", "Ge", "Ge", "Ge", "Ge", "Ge", "Ge", "Ge", "Ge", "Ge", "Ge", "Ge", "Ge", "Ge", "Ge", "Ge", "Ge", "Ge", "Ge", "Ge", "Ge", "Ge", "Ge", "Ge", "Ge", "Ge", "Ge", "Ge", "Ge", "Ge", "Ge", "Ge", "Ge", "Ge", "Ge", "Ge", "Ge", "Ge", "Ge", "Ge", "Ge", "Ge", "Ge", "Ge", "Ge", "Ge", "Ge", "Ge", "Ge", "Ge", "Ge", "Ge", "Ge", "Ge", "Ge", "Ge", "Y", "Ge", "Y", "Y", "Y", "Ge", "Ge", "Ge", "Ge", "Y", "Ge", "Ge", "Y", "Ag", "Ge", "Ag", "Y", "Ge", "Ge", "Ag", "Y", "Y", "Y", "Ag", "Ag", "Ag", "Ag", "Ag", "Y", "Y", "Y", "Y", "Ag", "Ag", "Ag", "Ag", "Y", "Y", "Y", "Y", "Ag", "Ag", "Ag", "Ag", "Y", "Y", "Y", "Y"], "cartesian_positions_angstrom": [[-6.275, -5.485, -16.746], [-7.278, -0.539, -16.585], [-2.788, -2.054, -16.315], [-3.752, 3.091, -16.184], [-8.951, 1.988, -15.995], [-8.607, -3.357, -15.665], [-4.63, 0.11, -15.315], [-5.511, 5.581, -15.3], [-1.99, 1.115, -14.678], [-6.545, 2.535, -14.584], [-2.707, 5.162, -14.377], [-5.76, -2.641, -14.727], [-3.22, 7.676, -14.1], [-7.175, -6.216, -13.872], [-8.291, -0.179, -13.686], [-3.811, 2.778, -13.113], [-3.626, -2.584, -12.877], [-6.336, 4.69, -12.773], [-7.595, -3.261, -12.877], [-5.65, 0.653, -12.496], [-1.721, 1.117, -12.076], [-8.193, 2.189, -11.846], [-3.752, 5.616, -11.554], [-3.693, -0.37, -11.324], [-1.629, 3.592, -11.22], [-5.816, -4.329, -11.378], [-5.94, 2.867, -11.024], [-3.058, 8.775, -11.108], [-9.032, -0.152, -10.921], [-7.487, -6.192, -10.859], [-6.5, -1.55, -10.808], [-4.058, 6.965, -8.843], [-3.98, -0.077, -8.753], [-1.941, 3.448, -8.718], [-5.982, -3.529, -8.659], [-5.954, 3.423, -8.61], [-8.1, -0.039, -8.586], [-8.024, -6.918, -8.533], [-3.943, 4.658, -7.85], [-5.995, 1.099, -7.82], [-3.987, -2.359, -7.79], [-8.011, -2.377, -7.756], [-2.051, 1.167, -7.794], [-2.082, 8.068, -7.788], [-7.968, 4.611, -7.764], [-8.027, -2.317, -5.325], [-2.007, 8.11, -5.325], [-6.02, 1.158, -5.325], [-8.027, 4.634, -5.325], [-2.007, 1.158, -5.325], [-4.013, 4.634, -5.325], [-4.013, -2.317, -5.325], [-6.02, -1.158, -4.506], [-8.027, 2.317, -4.506], [-4.013, 2.317, -4.506], [-6.02, 5.793, -4.506], [-8.027, -4.634, -4.506], [-2.007, 5.793, -4.506], [-2.007, -1.158, -4.506], [-6.02, -1.158, -2.048], [-8.027, 2.317, -2.048], [-4.013, 2.317, -2.048], [-6.02, 5.793, -2.048], [-8.027, -4.634, -2.048], [-2.007, 5.793, -2.048], [-2.007, -1.158, -2.048], [-4.013, 0.0, -1.229], [-6.02, 3.476, -1.229], [-2.007, 3.476, -1.229], [-4.013, 6.951, -1.229], [-6.02, -3.476, -1.229], [-8.027, 0.0, -1.229], [-2.007, 10.427, -1.229], [-4.013, 0.0, 1.229], [-6.02, 3.476, 1.229], [-2.007, 3.476, 1.229], [-4.013, 6.951, 1.229], [-6.02, -3.476, 1.229], [-8.027, 0.0, 1.229], [0.0, 0.0, 1.229], [-2.007, 1.158, 2.048], [-4.013, 4.634, 2.048], [-8.027, -2.317, 2.048], [-2.007, 8.11, 2.048], [-4.013, -2.317, 2.048], [-6.02, 1.158, 2.048], [-8.027, 4.634, 2.048], [-2.007, 1.158, 4.506], [-4.013, 4.634, 4.506], [-8.027, -2.317, 4.506], [-2.007, 8.11, 4.506], [-4.013, -2.317, 4.506], [-6.02, 1.158, 4.506], [-8.027, 4.634, 4.506], [-8.027, -4.634, 5.325], [-2.007, 5.793, 5.325], [-6.02, -1.158, 5.325], [-8.027, 2.317, 5.325], [-2.007, -1.158, 5.325], [-4.013, 2.317, 5.325], [-6.02, 5.793, 5.325], [-2.035, 5.785, 7.76], [-6.068, -1.146, 7.744], [-2.001, -1.183, 7.769], [-4.047, 2.403, 7.786], [-5.981, 5.696, 7.794], [-7.936, 2.284, 7.815], [-8.09, -4.601, 7.851], [-4.068, 0.061, 8.522], [-5.966, -3.484, 8.459], [-9.979, 3.438, 8.653], [-4.056, 6.941, 8.716], [-8.071, -0.06, 8.721], [-2.098, 3.512, 8.849], [-5.978, 3.457, 8.932], [-4.898, 0.366, 10.839], [-2.381, -1.306, 10.843], [-5.726, -3.402, 10.877], [-2.267, 5.944, 10.864], [-8.867, -4.211, 11.495], [-7.508, 1.575, 11.07], [-9.899, 3.51, 11.21], [-7.435, -1.653, 11.658], [-7.833, 4.698, 11.842], [-5.444, 6.644, 11.912], [-4.934, 3.586, 12.074], [-3.118, 1.137, 12.386], [-2.029, 8.312, 12.456], [-5.023, -1.211, 13.314], [-7.395, -3.148, 14.056], [-2.486, 4.479, 13.697], [-0.918, 1.67, 14.287], [-8.412, -0.348, 14.027], [-6.303, 1.683, 13.964], [-2.282, -0.526, 14.216], [-6.911, 5.949, 14.015], [-8.668, 3.316, 14.418], [-4.008, 7.005, 14.395], [-3.644, 2.089, 15.106], [-6.915, -1.641, 16.297], [-5.831, 4.062, 15.783], [-4.104, -1.002, 16.231], [-8.068, -4.379, 16.637], [-9.656, 0.969, 16.387], [-2.063, 4.859, 16.88], [-6.569, 1.258, 16.874], [-1.351, -0.176, 17.132], [-5.17, -3.892, 16.904], [-4.299, 7.29, 17.847], [-8.337, 3.728, 17.978], [-3.241, 2.021, 18.135], [-7.66, -1.414, 18.853], [-8.271, -4.338, 19.519], [-4.55, -0.944, 19.127], [-9.494, 0.9, 19.276], [-5.262, 4.229, 18.837], [-2.358, 4.862, 20.176], [-6.422, 1.445, 19.852], [-1.524, -0.293, 20.283], [-5.236, -4.089, 19.964], [-8.213, 3.511, 21.318], [-4.471, 7.223, 20.973], [-7.441, -0.897, 21.743], [-3.498, 2.025, 21.141]]}, "structure_relaxed_in_r2scan": {"lattice_angstrom": [[-2.007, 10.427, 0.0], [-8.027, -6.951, 0.0], [3.194, -0.396, 38.652]], "species": ["Ag", "Ag", "Ag", "Ag", "Ag", "Y", "Y", "Y", "Ge", "Ag", "Ge", "Ag", "Ge", "Y", "Y", "Y", "Ag", "Ge", "Ge", "Ge", "Ge", "Ge", "Y", "Ge", "Ge", "Ge", "Ge", "Y", "Ge", "Ge", "Y", "Ge", "Ge", "Ge", "Ge", "Ge", "Ge", "Ge", "Ge", "Ge", "Ge", "Ge", "Ge", "Ge", "Ge", "Ge", "Ge", "Ge", "Ge", "Ge", "Ge", "Ge", "Ge", "Ge", "Ge", "Ge", "Ge", "Ge", "Ge", "Ge", "Ge", "Ge", "Ge", "Ge", "Ge", "Ge", "Ge", "Ge", "Ge", "Ge", "Ge", "Ge", "Ge", "Ge", "Ge", "Ge", "Ge", "Ge", "Ge", "Ge", "Ge", "Ge", "Ge", "Ge", "Ge", "Ge", "Ge", "Ge", "Ge", "Ge", "Ge", "Ge", "Ge", "Ge", "Ge", "Ge", "Ge", "Ge", "Ge", "Ge", "Ge", "Ge", "Ge", "Ge", "Ge", "Ge", "Ge", "Ge", "Ge", "Ge", "Ge", "Ge", "Ge", "Ge", "Ge", "Ge", "Y", "Ge", "Y", "Y", "Y", "Ge", "Ge", "Ge", "Ge", "Y", "Ge", "Ge", "Y", "Ag", "Ge", "Ag", "Y", "Ge", "Ge", "Ag", "Y", "Y", "Y", "Ag", "Ag", "Ag", "Ag", "Ag", "Y", "Y", "Y", "Y", "Ag", "Ag", "Ag", "Ag", "Y", "Y", "Y", "Y", "Ag", "Ag", "Ag", "Ag", "Y", "Y", "Y", "Y"], "cartesian_positions_angstrom": [[-6.31, -5.515, -16.749], [-7.321, -0.49, -16.564], [-2.816, -2.169, -16.212], [-3.816, 3.269, -16.211], [-9.09, 1.949, -15.988], [-8.6, -3.358, -15.601], [-4.475, 0.269, -15.784], [-5.654, 5.482, -15.23], [-1.937, 1.094, -14.62], [-6.652, 2.363, -14.651], [-2.775, 4.993, -14.316], [-5.821, -2.396, -14.722], [-3.182, 7.51, -14.116], [-7.064, -6.084, -13.837], [-8.288, -0.243, -13.674], [-4.074, 2.482, -13.084], [-3.586, -2.514, -13.004], [-6.432, 5.232, -12.515], [-7.795, -3.114, -12.708], [-5.322, -0.246, -13.119], [-1.71, 1.11, -12.048], [-7.936, 2.21, -11.9], [-3.718, 5.563, -11.561], [-3.582, -0.374, -11.265], [-1.808, 3.456, -11.243], [-6.218, -4.267, -11.186], [-5.867, 3.207, -10.967], [-2.961, 8.745, -11.373], [-8.848, -0.019, -10.894], [-7.491, -6.323, -10.804], [-6.337, -1.336, -10.677], [-4.019, 6.997, -8.891], [-3.997, -0.026, -8.732], [-1.967, 3.452, -8.734], [-5.997, -3.532, -8.629], [-5.979, 3.51, -8.577], [-8.089, 0.022, -8.532], [-8.022, -6.942, -8.477], [-3.948, 4.695, -7.834], [-5.991, 1.165, -7.808], [-3.963, -2.342, -7.824], [-8.032, -2.356, -7.789], [-2.039, 1.179, -7.791], [-2.093, 8.067, -7.763], [-7.987, 4.619, -7.732], [-8.027, -2.317, -5.325], [-2.007, 8.11, -5.325], [-6.02, 1.158, -5.325], [-8.027, 4.634, -5.325], [-2.007, 1.158, -5.325], [-4.013, 4.634, -5.325], [-4.013, -2.317, -5.325], [-6.02, -1.158, -4.506], [-8.027, 2.317, -4.506], [-4.013, 2.317, -4.506], [-6.02, 5.793, -4.506], [-8.027, -4.634, -4.506], [-2.007, 5.793, -4.506], [-2.007, -1.158, -4.506], [-6.02, -1.158, -2.048], [-8.027, 2.317, -2.048], [-4.013, 2.317, -2.048], [-6.02, 5.793, -2.048], [-8.027, -4.634, -2.048], [-2.007, 5.793, -2.048], [-2.007, -1.158, -2.048], [-4.013, 0.0, -1.229], [-6.02, 3.476, -1.229], [-2.007, 3.476, -1.229], [-4.013, 6.951, -1.229], [-6.02, -3.476, -1.229], [-8.027, 0.0, -1.229], [-2.007, 10.427, -1.229], [-4.013, 0.0, 1.229], [-6.02, 3.476, 1.229], [-2.007, 3.476, 1.229], [-4.013, 6.951, 1.229], [-6.02, -3.476, 1.229], [-8.027, 0.0, 1.229], [0.0, 0.0, 1.229], [-2.007, 1.158, 2.048], [-4.013, 4.634, 2.048], [-8.027, -2.317, 2.048], [-2.007, 8.11, 2.048], [-4.013, -2.317, 2.048], [-6.02, 1.158, 2.048], [-8.027, 4.634, 2.048], [-2.007, 1.158, 4.506], [-4.013, 4.634, 4.506], [-8.027, -2.317, 4.506], [-2.007, 8.11, 4.506], [-4.013, -2.317, 4.506], [-6.02, 1.158, 4.506], [-8.027, 4.634, 4.506], [-8.027, -4.634, 5.325], [-2.007, 5.793, 5.325], [-6.02, -1.158, 5.325], [-8.027, 2.317, 5.325], [-2.007, -1.158, 5.325], [-4.013, 2.317, 5.325], [-6.02, 5.793, 5.325], [-2.053, 5.789, 7.752], [-6.087, -1.146, 7.755], [-2.008, -1.191, 7.766], [-4.04, 2.399, 7.782], [-5.987, 5.699, 7.793], [-7.937, 2.289, 7.804], [-8.088, -4.6, 7.844], [-4.069, 0.058, 8.508], [-5.968, -3.486, 8.477], [-9.979, 3.431, 8.612], [-4.056, 6.94, 8.717], [-8.097, -0.057, 8.71], [-2.089, 3.519, 8.83], [-5.976, 3.465, 8.929], [-4.843, 0.39, 10.824], [-2.349, -1.291, 10.83], [-5.78, -3.421, 10.902], [-2.244, 5.928, 10.859], [-8.825, -4.223, 11.435], [-7.493, 1.563, 11.04], [-9.906, 3.494, 11.156], [-7.457, -1.655, 11.647], [-7.913, 4.694, 11.867], [-5.501, 6.681, 11.905], [-4.99, 3.625, 12.086], [-3.117, 1.192, 12.383], [-2.02, 8.32, 12.43], [-5.042, -1.268, 13.256], [-7.48, -3.134, 14.057], [-2.49, 4.561, 13.636], [-0.843, 1.551, 14.217], [-8.392, -0.309, 14.025], [-6.256, 1.687, 13.96], [-2.37, -0.53, 14.178], [-6.954, 5.927, 14.038], [-8.601, 3.262, 14.513], [-4.015, 7.036, 14.358], [-3.583, 2.165, 15.049], [-6.92, -1.664, 16.313], [-5.795, 4.07, 15.795], [-4.152, -0.878, 16.233], [-7.994, -4.397, 16.571], [-9.65, 0.944, 16.427], [-2.043, 4.869, 16.887], [-6.532, 1.246, 16.9], [-1.355, -0.136, 17.007], [-5.1, -3.854, 16.913], [-4.204, 7.393, 17.909], [-8.294, 3.79, 17.961], [-3.559, 1.748, 18.058], [-7.733, -1.277, 18.825], [-8.169, -4.355, 19.471], [-4.596, -1.046, 19.148], [-9.464, 1.08, 19.331], [-5.186, 4.279, 18.779], [-2.268, 4.981, 20.202], [-6.319, 1.47, 19.839], [-1.737, -0.315, 19.935], [-5.13, -4.146, 19.974], [-7.972, 3.575, 21.321], [-4.389, 7.215, 20.983], [-7.356, -0.97, 21.716], [-3.429, 2.121, 21.063]]}}], "notes_on_the_results": {"notes": ["at electron barriers under 0.28 eV the Fermi level is inside r²SCAN's own conduction band, whose electrons may hold the barrier up", "at hole barriers under 0.02 eV the Fermi level is inside r²SCAN's own valence band, whose holes may hold the barrier up", "in all of its cells the two crystals have mixed, so the interface isn't abrupt: the barrier there is that of the mixed layer found, and not of the contact's own crystal and face, and the interface energy includes the heat of that reaction, as far as this thin cell and short search let it go", "the search could add or remove atoms at the chemical potentials given, as if from a reservoir, and the interface energy includes what that gained; had the two crystals been their only source, with pure elements left over, the same cells would give −0.75 J/m², or less if those elements reacted in turn"]}, "run_times": ["structure search with the learned potential PET-MAD, 5 runs (88 to 164 atoms): 452 to 780 s each on 16 vCPUs (AMD EPYC, Intel Xeon).", "r²SCAN relaxation in our DFT code, 4 runs (88 to 164 atoms): 93 to 822 s each on 16 vCPUs (AMD EPYC, Intel Xeon).", "r²SCAN single point in our DFT code (88 atoms): 235 s on 16 vCPUs (AMD EPYC).", "r²SCAN single point in our DFT code, 3 runs (156 to 164 atoms): 212 to 450 s each on 60 vCPUs (Intel Xeon)."]}